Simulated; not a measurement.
{"formula": "NaMgF3", "space_group": "Pnma", "property": "the elastic constants, and the bulk, shear and Young's moduli, in a hybrid", "method": {"name": "small strains in a hybrid, starting from the crystal as relaxed in r²SCANh", "program": "dft", "run_in": "r²SCANh", "as_run": ["The DFT code strained the relaxed crystal in r²SCANh. Its stresses are corrected for a coarse k-mesh by runs of r²SCAN."], "in_general": "The crystal is strained slightly along each independent direction, in the hybrid that relaxed it and its own magnetic order. Each cell's atoms are relaxed on a coarse k-mesh, and r²SCAN's change of stress on a fine one corrects for that, except in a magnetic or correlated insulator, or where a strain nearly closes r²SCAN's gap. The moduli are Hill's means at 0 K. The DFT code relaxes the crystal and each strained cell's atoms, and gives the stresses. Our own scripts combine them and fit the constants."}, "notes": ["The DFT code strained the relaxed crystal in r²SCANh. Its stresses are corrected for a coarse k-mesh by runs of r²SCAN."], "values": {"bulk_modulus_in_GPa": 79, "shear_modulus_in_GPa": 48, "Young's_modulus_in_GPa": 119}, "structure": {"cell": {"a": 5.468, "b": 7.603, "c": 5.306}, "sites": [["Na", "4c", 0.052, 0.25, 0.4862], ["Mg", "4a", 0, 0, 0], ["F", "4c", 0.4692, 0.25, 0.5947], ["F", "8d", 0.204, 0.5496, 0.7012]], "relaxed_in": "r²SCANh", "starting_structure": "a measured one from the Crystallography Open Database"}, "notes_on_the_results": {"notes": ["Elastic constants in GPa (atoms relaxed under strains of about 1%, x along a and y in the plane of a and b): C₁₁ = 152, C₁₂ = 44.4, C₁₃ = 55.9, C₂₂ = 150, C₂₃ = 39.7, C₃₃ = 131, C₄₄ = 42.6, C₅₅ = 51.3, C₆₆ = 49.2.", "A polycrystal, by Hill's mean: bulk modulus 79.0 GPa, shear modulus 47.8 GPa, Young's modulus 119 GPa, Poisson's ratio 0.25.", "Held at the hybrid's lattice and not its own, and with its atoms relaxed, r²SCAN gives a bulk modulus of 80.7 GPa and a shear modulus of 47.6 GPa."]}, "run_times": {"this_calculation": ["r²SCAN relaxation in a fixed cell for the elastic constants, 7 runs (20 atoms, 90 k-points): from 5 s (3 steps) to 24 s (4 steps) on 16 vCPUs, summing to 72 s.", "r²SCANh relaxation in a fixed cell for the elastic constants, 6 runs (20 atoms, 18 k-points): from 8 s (2 steps) to 27 s (3 steps) on 16 vCPUs, summing to 90 s.", "r²SCAN single point for the elastic constants, 12 runs (20 atoms): from 10 s (18 k-points) to 37 s (90 k-points) on 4 vCPUs (Intel Xeon), summing to 4.4 min.", "Together these used 61 vCPU-minutes."]}}